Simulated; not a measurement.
{"formula": "Pu2Rh3P", "space_group": "R-3m", "property": "magnetic ground state among collinear orders", "method": {"name": "r²SCAN", "program": "dft", "known_error": "On compounds of Ce, Yb and the actinides in our tests, it told rightly whether a magnet has a net moment or is an antiferromagnet in 29 of 41, and gave moments to 30 of 43 that have no magnetic order."}, "notes": ["The moments are spins alone, and a site's is that within a sphere whose radius is about 0.4 of its atom's shortest bond.", "The values with spin–orbit coupling rest on a further run, with no atom moved and the spins started along c. All the others leave it out. A small change in an actinide's spin doesn't show that the coupling matters little.", "A partly filled 5f shell has several states in r²SCAN, and a calculation can end in one that is up to 0.1 eV per atom above the lowest, with another gap and another ranking of the magnetic orders. In our tests, r²SCAN's volumes for metals with moments on plutonium ran from 6% too small to 10% too large.", "The moments on plutonium are the spins alone, without the orbital moment, which opposes the spin and is usually as large or larger. The real moments on plutonium, and their order, may be quite different, and in many such metals they vanish. With five 5f electrons plutonium's real moment is about 1 μB at most, and with six it is zero, so a larger spin here doesn't mean a larger real moment.", "The fillings of the 5f orbitals in these states weren't compared, so some of the difference between them may not be a coupling of the spins.", "DFT can miss strong correlation in the 5f bands of plutonium, so the real states at the Fermi level may be quite different.", "r²SCAN can give a metal moments that are too large, or that the real one lacks, and can choose the wrong order."], "caution": "Some of these results are doubtful; see the notes after them.", "values": {"magnetic_order": "antiferromagnetic", "kind_of_order_is_decided_in_this_method": true, "net_moment_μB_per_formula_unit": 0.0, "site_moments_μB": {"Pu": [4.45, -4.45], "Rh": [0.07, -0.07, 0.0]}, "with_spin_orbit": {"sizes_of_spin_moments_μB": {"Pu": 4.19}}, "without_it_on_the_same_k_points": {"sizes_of_spin_moments_μB": {"Pu": 4.45}}, "list_of_orders": [{"order": "the ground state's order (spins opposed in all of the Pu–Pu pairs at 2.80 Å and 1/3 at 3.36 Å)", "energy_meV_per_magnetic_atom": -45}, {"order": "parallel spins", "energy_meV_per_magnetic_atom": 0}, {"order": "spins opposed in all of the Pu–Pu pairs at 2.80 Å and 2/3 at 3.36 Å", "energy_meV_per_magnetic_atom": 7.4}, {"order": "spins opposed in none of the Pu–Pu pairs at 2.80 Å and 2/3 at 3.36 Å", "energy_meV_per_magnetic_atom": 28}]}, "structure": {"cell": {"a": 5.564, "c": 11.353}, "sites": [["Pu", "6c", 0, 0, 0.3803], ["Rh", "9d", 0.5, 0, 0.5], ["P", "3a", 0, 0, 0]], "relaxed_in": "r²SCAN", "starting_structure": "a calculated one from the Alexandria database"}, "ground_state": {"method": "r²SCAN", "program": "dft", "energy_above_hull_meV_per_atom": 20}, "notes_on_the_results": {"notes": ["By their coarse meshes of k-points, the list's energies can be several meV off.", "Spins are opposed in all of the Pu–Pu pairs at 2.72 Å and in 1/3 at 3.38 Å. The spins form (012) layers 1.8 to 1.9 Å apart, two up and two down.", "This is the lowest state found from eight collinear starts. The list's distances and energies, per Pu, are from rougher runs with fewer k-points, on the structure relaxed from parallel spins. With the two compared states relaxed and with the full k-points, this state lies 61 meV per Pu below parallel spins. The list leaves out further states, from +56 up.", "In its magnetic order, a distortion strains the crystal by up to 0.2%, which is averaged out in the structure that is given."]}}